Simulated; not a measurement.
{"formula": "Li2Sr2Al(PO4)3", "space_group": "P2_1/c", "property": "relaxed structure and formation energy", "method": {"name": "r²SCAN", "program": "dft", "known_error": "On oxides and halides in our tests, it missed measured formation enthalpies by 0.07 eV per atom and volumes by 1% on average. Its competing phases and elements may have used any of our builds. Put on one zero, their energies agreed within 0.13 meV per atom in nine of ten, but about one magnetic run in fifty ended in another state."}, "notes": ["A learned potential took the relaxation's first steps, and DFT finished it. No distortion of lower symmetry was looked for, except any that an order of spins or orbitals brings, so the crystal may be unstable against one.", "The hull is built from a list of measured and predicted phases of these elements, in the same method. Most of those were relaxed by a learned potential and then loosely by DFT, which in a few left the potential's cell as it was.", "A label such as Li1 counts that element's sites, in the structure's order.", "Our list of phases has no other structure of this formula, so none was compared.", "The gap in r²SCAN is typically 20 to 30% too narrow, by our tests."], "structure": {"cell": {"a": 4.936, "b": 22.103, "c": 9.812, "beta": 118.75}, "sites": [["Li", "4e", 0.1717, 0.2329, 0.4305], ["Li", "4e", 0.1802, 0.5685, 0.4029], ["Sr", "4e", 0.478, 0.6612, 0.7418], ["Sr", "4e", 0.4777, 0.1602, 0.2633], ["Al", "4e", 0.4897, 0.5093, 0.2507], ["P", "4e", 0.1262, 0.0658, 0.9028], ["P", "4e", 0.1677, 0.7272, 0.4092], ["P", "4e", 0.1764, 0.0765, 0.4349], ["O", "4e", 0.0935, 0.1266, 0.8251], ["O", "4e", 0.1283, 0.2497, 0.731], ["O", "4e", 0.1491, 0.6574, 0.416], ["O", "4e", 0.1741, 0.567, 0.1328], ["O", "4e", 0.1929, 0.5462, 0.6143], ["O", "4e", 0.1978, 0.7465, 0.0611], ["O", "4e", 0.2434, 0.1448, 0.4554], ["O", "4e", 0.2444, 0.0166, 0.8355], ["O", "4e", 0.2649, 0.0535, 0.3132], ["O", "4e", 0.3575, 0.0702, 0.0799], ["O", "4e", 0.3601, 0.0478, 0.5951], ["O", "4e", 0.454, 0.7443, 0.3941]], "relaxed_in": "r²SCAN", "before_relaxation": {"source": "a measured one from the Crystallography Open Database", "space_group": "P2_1/c", "cell": {"a": 4.945, "b": 22.088, "c": 9.837, "beta": 118.7}, "sites": [["Li", "4e", 0.1691, 0.2356, 0.4303], ["Li", "4e", 0.175, 0.5692, 0.4032], ["Sr", "4e", 0.4801, 0.6609, 0.7436], ["Sr", "4e", 0.481, 0.1603, 0.264], ["Al", "4e", 0.488, 0.5088, 0.2501], ["P", "4e", 0.1264, 0.0662, 0.903], ["P", "4e", 0.1673, 0.7272, 0.41], ["P", "4e", 0.1764, 0.0763, 0.4347], ["O", "4e", 0.0969, 0.1267, 0.8269], ["O", "4e", 0.1275, 0.2495, 0.7288], ["O", "4e", 0.1489, 0.6577, 0.4159], ["O", "4e", 0.1743, 0.5672, 0.1368], ["O", "4e", 0.1937, 0.5467, 0.6172], ["O", "4e", 0.1981, 0.7467, 0.0621], ["O", "4e", 0.244, 0.1444, 0.4555], ["O", "4e", 0.2479, 0.0169, 0.8373], ["O", "4e", 0.2715, 0.0526, 0.3168], ["O", "4e", 0.3504, 0.0703, 0.0799], ["O", "4e", 0.351, 0.0476, 0.5943], ["O", "4e", 0.4516, 0.7442, 0.394]]}}, "values": {"formation_energy_eV_per_atom": -2.923, "energy_above_hull_meV_per_atom": 0, "cohesive_energy_eV_per_atom": 5.65, "band_gap_eV": 6.28, "gap_is_direct": true, "least_direct_gap_eV": 6.28, "density_g_per_cm3": 3.55, "volume_Å3_per_atom": 11.73, "magnetic_order": "none", "dimensions_of_bonding": 3, "is_polar": false, "nearest_neighbours_Å": {"P–O": 1.52, "Al–O": 1.84, "Li–O": 1.89, "Sr–O": 2.54}, "neighbours": {"Li1": "4 O (2 at 1.89, 1 at 1.90 and 1 at 1.97 Å) [LiO₄ tetrahedron, angles 96 to 117°]", "Li2": "6 O (5 at 1.98 to 2.23 and 1 at 2.64 Å) [1 more O at 2.74 Å]", "Sr1": "9 O at 2.60 to 2.88 Å", "Sr2": "9 O (8 at 2.54 to 2.73 and 1 at 3.10 Å) [1 more O at 3.33 Å]", "Al": "6 O at 1.84 to 1.98 Å [AlO₆ octahedron, angles 83 to 97°]", "P1, P2 and P3": "4 O at 1.52 to 1.56 Å", "O1": "1 P at 1.52 Å and 2 Sr at 2.61 and 2.68 Å", "O2, O6, O7 and O12": "1 P at 1.53 to 1.54 Å, 1 Li at 1.89 to 1.97 Å and 2 Sr at 2.54 to 2.68 Å", "O3": "1 P at 1.55 Å, 1 Li at 1.98 Å and 3 Sr (1 at 2.73, 1 at 2.81 and 1 at 3.10 Å)", "O4": "1 P at 1.54 Å, 1 Al at 1.91 Å (P–O–Al 140°), 1 Sr at 2.56 Å and 1 Li at 2.64 Å", "O5 and O9": "1 P at 1.54 to 1.56 Å, 1 Al at 1.88 to 1.93 Å, 1 Li at 2.10 to 2.23 Å and 1 Sr at 2.72 to 2.88 Å", "O8": "1 P at 1.53 Å, 1 Al at 1.86 Å and 1 Li at 2.07 Å", "O10": "1 P at 1.56 Å, 1 Al at 1.98 Å, 1 Li at 2.21 Å and 1 Sr at 2.55 Å", "O11": "1 P at 1.52 Å, 1 Al at 1.84 Å (P–O–Al 160°) and 1 Sr at 2.87 Å"}, "shortest_distances_of_other_pairs_Å": {"Li–Al": 2.91, "Li–P": 2.92, "Li–Sr": 3.15, "Sr–P": 3.17, "Sr–Al": 3.35, "Sr–Sr": 3.95}, "lowest_mixture_of_other_formulas": [{"formula": "Sr3(PO4)2", "space_group": "R-3m", "share_of_atoms": 0.433, "formation_energy_eV_per_atom": -3.162, "structure_is_from": "the Materials Project"}, {"formula": "AlPO4", "space_group": "P3_221", "share_of_atoms": 0.3, "formation_energy_eV_per_atom": -2.86, "structure_is_from": "the Materials Project"}, {"formula": "Li3PO4", "space_group": "Pmn2_1", "share_of_atoms": 0.267, "formation_energy_eV_per_atom": -2.588, "structure_is_from": "the Materials Project"}], "energy_above_that_mixture_meV_per_atom": -5}, "measured": ["Measured at an unlisted temperature: a = 4.945 Å, b = 22.088 Å, c = 9.837 Å and β = 118.70° (Kim et al., Journal of Solid State Chemistry, 2016; COD 1561332). The relaxed volume is 0.4% smaller. In the measured cell, the relaxed fractional coordinates put every atom within 0.07 Å of its measured place.", "Measured on Li2Sr2Al(PO4)3 (monoclinic): density 3.531 g/cm³ (calculated from X-ray cell).", "Measured: volume 11.78 Å³/atom (293 K, diffraction)."], "notes_on_the_results": {"notes": ["Through its 4 O, Li1 shares edges with 2 Sr, and corners with 4 Sr and 4 P. Through its 6 O, Li2 shares faces with 1 Sr and 1 Al, edges with 2 Sr and 1 P, and corners with 2 Al and 4 P. Through its 9 O, Sr1 shares a face with 1 Sr, edges with 2 Li, 1 Al and 3 P, and corners with 2 Li, 5 Sr and 3 P. Through its 9 O, Sr2 shares faces with 1 Li, 1 Sr and 1 Al, edges with 2 Li and 3 P, and corners with 2 Li, 5 Sr and 3 P. Through its 6 O, Al shares faces with 1 Li and 1 Sr, an edge with 1 Sr, and corners with 2 Li and 6 P. Through its 4 O, P1 shares an edge with 1 Sr, and corners with 3 Li, 2 Sr and 3 Al. Through its 4 O, P2 shares edges with 3 Sr, and corners with 4 Li and 3 Sr. Through its 4 O, P3 shares edges with 1 Li and 2 Sr, and corners with 1 Li, 1 Sr and 3 Al.", "The formation energy is relative to bcc Li, fcc Sr (ferromagnetic in r²SCAN, unlike the real metal; the moments lower that metal by about 8 meV per Sr atom), fcc Al, black P (measured enthalpies usually start from red P or else from white P, which lies higher) and O₂ molecules.", "The relaxed crystal is itself among the listed phases, and the Materials Project or the COD lists a sample in its space group.", "No moments survive from a start with parallel spins.", "The band gap is direct, at Γ."]}, "run_times": {"relaxation_and_ground_state": ["The learned potential PET-MAD, first guess at the structure, which DFT may not use (80 atoms): 20 s on 4 vCPUs (Intel Xeon).", "r²SCAN single point, 2 runs (80 atoms): 27 s (12 k-points, spin-polarised) and 44 s (48 k-points) on 16 vCPUs (AMD EPYC).", "r²SCAN relaxation (80 atoms, 12 k-points, 5 steps): 28 s on 16 vCPUs (AMD EPYC).", "r²SCAN single point with band energies, 2 runs (80 atoms, 12 k-points): 19 s (bands at 5 k-points) and 40 s (bands at 40 k-points) on 16 vCPUs (AMD EPYC).", "Together these used 43 vCPU-minutes."]}}